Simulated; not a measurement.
{"formula": "Lu2Co3Ga9", "space_group": "Cmcm", "property": "plasma frequency and Fermi velocity", "method": {"name": "r²SCAN", "program": "The DFT code and BoltzTraP2 26.3.1", "known_error": "In our tests on 28 metals, its plasma frequencies missed the measured ones by 13% in the median and were mostly too high, most of all in the magnets Fe and FeSn, at 1.7 and 2.6 times the measured."}, "notes": ["BoltzTraP2 interpolated the bands from 596 irreducible k-points. The sums over the Fermi surface are at 300 K, without spin–orbit coupling. The plasma frequency is Drude's, unscreened. All electrons are taken to have one mean free path λ, which isn't calculated. Correlations that make electrons heavier are left out."], "values": {"plasma_frequency_eV": 3.02, "rms_fermi_velocity_1e5_m_per_s": 3.98, "resistivity_times_mean_free_path_1e-16_ohm_m2": 23.1, "lowest_plasma_frequency_eV": 2.3, "highest_plasma_frequency_eV": 3.41, "resistivity_times_mean_free_path_along_best_axis_1e-16_ohm_m2": 18.7, "resistivity_times_mean_free_path_along_worst_axis_1e-16_ohm_m2": 39.1}, "structure": {"cell": {"a": 12.512, "b": 7.242, "c": 9.26}, "sites": [["Lu", "8g", 0.1647, 0.1673, 0.25], ["Co", "4a", 0, 0, 0], ["Co", "8e", 0.3288, 0, 0], ["Ga", "4c", 0, 0.8797, 0.25], ["Ga", "8f", 0, 0.3341, 0.0614], ["Ga", "8g", 0.1076, 0.5572, 0.25], ["Ga", "16h", 0.1669, 0.167, 0.5716]], "relaxed_in": "r²SCAN", "starting_structure": "a calculated one from the Materials Project"}, "ground_state": {"method": "r²SCAN", "program": "dft", "energy_above_hull_meV_per_atom": 0, "magnetic_order": "none"}, "notes_on_the_results": {"notes": ["The plasma frequency is 3.41 eV along a, 3.24 along b and 2.30 along c, with a root mean square of 3.02. On their own k-mesh, these sums have 0.33 states per eV and atom at the Fermi level.", "The resistivity times λ is 18.7 × 10⁻¹⁶ Ω m² along a, 19.7 along b and 39.1 along c, with a harmonic mean of 23.1."]}, "run_times": {"this_property": ["r²SCAN single point with band energies, 7 runs (28 atoms, 128 k-points): from 25 s (bands at 40 k-points) to 2.1 min (bands at 320 k-points) on 16 vCPUs (AMD EPYC), summing to 8.9 min.", "BoltzTraP2, band interpolation and Boltzmann transport, 4 runs (28 atoms, 7 bands): from 3 s (40 irreducible k-points) to 5 s (596 irreducible k-points) on 4 vCPUs (AMD EPYC), summing to 16 s.", "Together these used 2.4 vCPU-hours."]}}